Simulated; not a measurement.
{"material": "amorphous Si₄₅H₂₈N₂₇ at 1.981 g/cm³", "nominal_atomic_percent": {"H": 28.0, "N": 27.0, "Si": 45.0}, "how_its_cells_were_made": "Learned potentials (NEPs) cooled 6 melts of about 124 atoms (starting temperature 3100 to 3500 K) at 6.7 to 31 K/ps, at the stated density. Of several coolings of each, the amorphous one of lowest energy was annealed by the learned potential PET-MAD. The amorphous ones were 6 from NEP89. VASP, in r²SCAN+rVV10 without spin, then relaxed each glass's atoms at 0 K. Springs hindered gas molecules from forming while it was hot. The density is an input. So fast a quench leaves far more dangling bonds than a real film has, and the composition may really crystallise or unmix.", "cell": "Number 1 of 5. One cell's values scatter about the glass's.", "atoms_in_the_cell": {"H": 35, "N": 33, "Si": 56}, "structure": {"method": "A learned potential's quench, last relaxed in r²SCAN+rVV10 by our DFT code.", "cubic_cell_side_angstrom": 12.017, "positions_angstrom": {"H": [[4.37, 8.55, 6.4], [0.56, 10.2, 8.6], [8.43, 6.07, 0.17], [9.38, 7.02, 6.72], [4.45, 6.27, 9.17], [1.08, 0.51, 8.83], [5.71, 10.82, 9.96], [9.59, 8.4, 4.81], [4.43, 9.63, 11.28], [6.07, 4.62, 0.05], [1.38, 11.51, 11.37], [4.56, 1.81, 9.34], [10.2, 9.21, 10.84], [1.73, 5.32, 10.57], [0.37, 2.85, 10.69], [1.58, 8.74, 10.38], [10.79, 2.44, 10.01], [3.1, 10.1, 1.04], [8.35, 6.8, 8.97], [9.76, 4.74, 9.06], [0.55, 0.58, 5.59], [6.85, 9.1, 1.71], [0.13, 9.41, 6.27], [3.54, 6.34, 5.0], [7.81, 8.63, 3.43], [8.47, 6.92, 2.75], [5.5, 6.17, 3.82], [10.54, 8.68, 9.31], [6.62, 1.21, 3.21], [6.07, 4.98, 9.84], [7.77, 2.07, 0.81], [10.36, 8.3, 2.86], [11.49, 6.04, 10.56], [2.43, 7.17, 6.75], [4.15, 1.21, 0.51]], "N": [[3.31, 6.92, 2.58], [0.44, 11.28, 11.05], [7.34, 8.51, 6.02], [0.59, 9.52, 2.54], [10.43, 10.08, 0.89], [11.84, 9.58, 5.32], [3.85, 0.83, 3.09], [10.47, 8.41, 10.28], [1.3, 7.77, 10.42], [11.47, 7.45, 0.7], [3.69, 6.69, 11.7], [4.28, 10.9, 5.31], [5.61, 11.36, 1.61], [4.9, 9.2, 0.05], [6.84, 11.04, 7.11], [6.96, 10.93, 4.36], [9.51, 10.12, 6.83], [3.46, 6.42, 8.98], [5.23, 8.67, 3.92], [6.36, 7.3, 10.64], [7.69, 9.34, 8.99], [7.88, 0.21, 9.5], [1.82, 11.2, 3.95], [9.78, 2.3, 9.92], [8.35, 11.38, 2.27], [2.43, 8.59, 4.63], [5.78, 6.92, 1.4], [10.54, 11.74, 9.09], [9.8, 0.15, 11.77], [3.04, 1.56, 5.3], [0.15, 0.14, 1.66], [2.78, 11.05, 1.27], [7.58, 10.46, 11.73]], "Si": [[11.71, 7.44, 10.98], [5.22, 7.5, 11.86], [1.66, 3.43, 2.98], [8.9, 11.4, 3.96], [7.0, 4.28, 3.06], [1.35, 11.08, 2.26], [5.89, 11.55, 5.75], [2.47, 6.88, 4.1], [1.36, 4.58, 0.96], [6.84, 9.1, 4.41], [3.21, 0.01, 4.5], [7.19, 10.73, 10.04], [9.01, 3.5, 6.06], [10.75, 5.05, 3.41], [4.99, 7.25, 2.92], [1.33, 4.26, 6.69], [7.16, 4.93, 6.98], [0.85, 5.09, 4.49], [8.43, 3.18, 1.58], [8.56, 5.9, 3.84], [6.21, 1.74, 6.35], [9.03, 3.87, 10.04], [4.01, 9.16, 5.1], [2.79, 2.3, 6.84], [11.29, 1.13, 6.11], [7.74, 0.46, 7.72], [9.3, 4.85, 0.16], [0.19, 11.44, 9.35], [9.47, 0.64, 10.14], [4.78, 4.59, 6.59], [4.07, 0.15, 1.54], [8.94, 10.97, 0.67], [10.13, 9.71, 5.25], [2.54, 6.55, 10.43], [1.13, 9.63, 4.19], [4.97, 2.59, 8.13], [8.09, 6.87, 5.98], [6.23, 10.01, 0.74], [11.31, 5.74, 1.21], [5.55, 3.37, 4.69], [1.45, 2.62, 11.74], [9.58, 1.64, 4.62], [5.58, 5.12, 1.37], [2.95, 5.94, 7.4], [7.52, 7.78, 9.67], [11.21, 8.8, 1.76], [9.96, 11.76, 7.44], [6.85, 3.95, 9.09], [6.75, 11.83, 2.76], [11.31, 11.49, 0.3], [3.59, 2.4, 3.81], [10.38, 2.77, 2.73], [11.14, 3.29, 6.91], [3.3, 5.82, 1.18], [7.85, 9.65, 7.25], [0.3, 1.92, 1.65]]}}, "density": {"method": "It's an input.", "g_per_cm3": 1.98}, "pressure": {"method": "The static pressure at that density, in r²SCAN+rVV10 by our DFT code.", "known_error": "It was within 1.5 GPa of VASP's in 19 films. It depends on the quench, and isn't a prediction of a deposited film's stress.", "gpa": -1.6}, "thermal_conductivity": {"method": "Calculated by the harmonic theory of Allen and Feldman, in r²SCAN+rVV10 without spin, by our plane-wave PAW DFT code. That relaxed the cell's atoms again at its volume, to 0.003 eV/Å, and found its force constants by perturbation theory, at 500 eV and the k-point (¼, ¼, ¼). They were interpolated to 4×4×4 wavevectors. The long-ranged forces of the Born charges are left out in this cell, and the levels there are smeared by 0.05 eV. A mode's diffusivity sums its couplings to the others by the heat flux, and we gave that sum's delta function a Gaussian's standard deviation of 1.4 meV, which is four spacings of the lower half of the modes. The modes have Bose–Einstein statistics, and the structure is frozen at every temperature. Anharmonicity, the long free paths of sound waves, any electrons' heat and a film's interfaces are left out.", "known_error": "It failed its check, and can read far too low. For 17 films of silicon nitride, silicon and carbon at room temperature, it gave a median 0.7 of the measured value, and 0.4 to 1.0 for eight in ten. It told them apart no better than one constant does. Hydrogenated silicon came out at a third of the measured value, and a bulk diamond-like carbon at under a tenth. Three carbon films read 0.8 to 1.5 at room temperature, and 0.4 to 0.9 at 100 K.", "at_300_k_w_per_m_k": 0.588, "along_x_y_and_z_at_300_k_w_per_m_k": [0.696, 0.475, 0.594], "by_temperature_w_per_m_k": {"100 K": 0.315, "150 K": 0.427, "200 K": 0.502, "250 K": 0.552, "300 K": 0.588, "400 K": 0.634, "500 K": 0.66, "600 K": 0.677}, "notes_on_the_results": {"cautions": ["Its response to a field was very uneven, or off by over 10% by the program's estimate, so it was run again without the field."]}}, "notes_on_the_results": {"remarks": ["One melt gave no relaxation. The relaxation stalled."]}, "run_times": ["r²SCAN+rVV10 relaxation, perturbation theory with a field and Allen–Feldman sums in our DFT code (124 atoms): 2,095 s on 16 vCPUs (AMD EPYC).", "r²SCAN+rVV10 relaxation, perturbation theory and Allen–Feldman sums in our DFT code (124 atoms): 1,623 s on 16 vCPUs (AMD EPYC)."]}